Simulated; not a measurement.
{"formula": "Ca6HfO8", "space_group": "Fm-3m", "property": "point defect", "of": {"defect": "Ca on Hf's site"}, "method": {"name": "r²SCAN supercell at one k-point, searched from several starting structures in PBEsol, relaxed in VASP, given its energies by single points in our DFT code, corrected for its size, and set against HSE06's band edges", "program": "VASP 6.6.1 for the supercells' structures, with our DFT code for their energies, our DFT code for the band edges and the permittivity, and pydefect 0.10.1 for the correction", "known_error": "This sort of defect wasn't checked systematically, but donors' levels deeper than 0.1 eV were 0.4 eV from measured ones on average, and anion vacancies' 0.6 eV, and localised holes were up to 0.8 eV too deep; formation energies were 0.5 eV off for Schottky and Frenkel pairs, nearly all in halides, and a like calculation of neutral oxygen vacancies was 0.8 eV off. All those tests but the oxygen vacancies' had VASP's energies for the supercells, and not our DFT code's. The cells weren't relaxed again in our DFT code, which would usually change the energies only slightly. A capture's relaxation and emission peak are more sensitive to that."}, "notes": ["The remaining notes are on the crystal's structure and ground state.", "The gap in r²SCAN is typically 20 to 30% too narrow, by our tests."], "caution": "Some of these results are doubtful; see the notes after them.", "structure": {"cell": {"a": 9.529}, "sites": [["Ca", "24d", 0, 0.25, 0.25], ["Hf", "4a", 0, 0, 0], ["O", "8c", 0.25, 0.25, 0.25], ["O", "24e", 0.2202, 0, 0]], "relaxed_in": "r²SCAN", "starting_structure": "a calculated one from the Materials Project"}, "values": {"host_band_gap_eV": 5.85, "stable_charges": [0, -1, -2], "further_charges_may_be_stable": true, "transition_levels": [{"charges": "0/-1", "above_valence_band_eV": null, "below_conduction_band_eV": null}, {"charges": "-1/-2", "above_valence_band_eV": 1.94, "below_conduction_band_eV": 3.91, "kind": "hole localised at the defect"}], "formation_energy_with_fermi_level_at_valence_band_top_eV": {"0": null, "-1": 4.71, "-2": 6.65}, "formation_energy_with_fermi_level_in_mid_gap_eV": 0.81, "growth_for_these_energies": {"favours_the_defect": "most", "chemical_potentials_from_elements_at_0_K_eV": {"Ca": -5.34, "Hf": -9.63}, "in_equilibrium_with": ["the phases into which the crystal would decompose, in its place", "O₂ gas at 1000 K and 1 bar", "solid CaO from the Materials Project", "solid CaHfO₃ from the Materials Project"]}, "opposite_growth": {"chemical_potentials_from_elements_at_0_K_eV": {"Ca": -0.52, "Hf": 0.0}, "in_equilibrium_with": ["the phases into which the crystal would decompose, in its place", "elemental Hf", "solid CaO from the Materials Project", "solid CaHfO₃ from the Materials Project"], "adds_to_formation_energy_eV": 4.82}, "unpaired_electrons": {"-1": 1, "-2": 0}, "capture_of_a_carrier": {"charge_before": -1, "captures": "electron", "zero_phonon_line_eV": 3.91, "relaxation_energy_eV": 0.89, "mean_phonon_energy_meV": 51, "huang_rhys_factor": 17.4, "classical_barrier_to_nonradiative_capture_eV": 2.55, "emission_peak_if_radiative_eV": 3.02, "emission_width_at_300_K_eV": 0.58}}, "ground_state": {"method": "r²SCAN", "program": "our DFT code", "energy_above_hull_meV_per_atom": 12, "magnetic_order": "none"}, "notes_on_the_results": {"notes": ["Charges from +2 to −2 were calculated, in a supercell of 60 atoms whose images lie 9.5 Å apart. There, at one mean-value k-point, away from Γ, VASP relaxed 18 defect structures with PBEsol, and then, with r²SCAN, the best at each charge that the defect held. A relaxation stops, often at its first step in the second functional, once it is predicted to gain under 4 meV more in the first or 8 meV in the second, and that gain is counted. One that runs out of steps may have up to 50 meV left. The size correction (after Kumagai and Oba) uses a static permittivity of 12.4.", "Aligned by the mean electrostatic potential, HSE06's valence-band top lies 0.72 eV below r²SCAN's, and its conduction-band bottom 0.39 eV above r²SCAN's, whose gap is 4.73 eV with the supercell's settings. These values leave out spin–orbit coupling, which narrows the ground state's gap by 0.04 eV. Unless it is said below, a deep level stays put while those edges move, so its depth changes by that edge's shift.", "The formation energies and levels are from single points in our DFT code with r²SCAN, at the same k-point, on the structures that VASP relaxed: the perfect cell's and the defect's at charges of +1, 0, −1 and −2, and also as the trapped hole distorts it. The elements' energies are our DFT code's too, as the chemical potentials are. The structures, the spins, the orbitals that decide which states count, the band masses and the relaxation that follows a capture are VASP's. So are r²SCAN's own gap and band edges above, and the energy by which the perfect crystal traps a carrier, which therefore compares only roughly with the energies here. Any other structure's energy is VASP's, plus the two codes' difference at the nearest of those charges.", "The level (0/−1) isn't given: a further hole may well be held like the one before it, but this method can't show how deeply. At the level (−1/−2) the hole is localised on a single O (one with 5 Ca neighbours). Its energy is taken from the orbital that it empties, in the distorted cell with that orbital filled, since r²SCAN would spread it out, and moves with the valence-band top from r²SCAN to HSE06. It isn't known whether the defect can turn positive.", "At a charge of −2, it has 6 O at 2.32 Å, where Hf had 6 O at 2.10 Å. At a charge of −1 the defect has the localised hole. 79% of its orbital is on one O. The O's 5 bonds to Ca, of 2.32 to 2.36 Å, lengthen by between 0.07 and 0.12 Å.", "These energies put the crystal 12 meV per atom above its competing phases of other formulas, which is within the functional's error, so it is taken as level with them, which narrows the chemical potentials' range or fixes them.", "At a charge of −1 the defect can capture an electron from the conduction-band bottom, which frees 3.91 eV. The atoms then move, by 1.6 amu^½ Å in mass-weighted distance, and give 0.89 eV to phonons, so the emission peaks at 3.02 eV. Of that relaxation, 0.37 eV is the correction for the cell's size, mostly for the ions' polarisation beyond it. The motion and its forces are only those within the cell. By the forces that set off that motion, the phonons' mean energy is 51 meV, and so the Huang–Rhys factor is 17. That makes the band 0.50 eV wide at half its height in the cold, and 0.58 eV at 300 K. The two states' parabolas cross 2.6 eV up, which is the classical barrier to capture without light. Any error in HSE06's gap passes into these energies. Stiff modes rule the phonons' mean energy, so the Huang–Rhys factor is a lower bound. In our tests in GaN, this method's emission peaks were 0.15 to 0.9 eV too low.", "These further numbers aren't settled. States at a charge of +1 and 0 aren't counted, since this method can't put a further, loosely held hole on the same footing as the trapped first one. If they are counted, then by r²SCAN's own states, at +2, +1, 0, −1 and −2, without the trapped one, (+1/0) lies 0.70 eV above the valence-band top, and (0/−1) lies 1.22 eV above the valence-band top.", "By this method a hole also traps itself in the perfect crystal, by 0.51 eV, so no more than the rest of its depth binds it to the defect.", "These numbers aren't settled, and are only for information. With the Fermi level at the valence-band top, the formation energy came out at 4.53 eV or less at a charge of 0. A bound isn't a run's energy, but that of the next charge with a weakly bound carrier added.", "O₂ is taken as no richer than at 1000 K and 1 bar, and all else is at 0 K. With the Fermi level less than 2.52 eV below the conduction-band bottom its energy is below zero, so it would form until it had pushed the Fermi level back.", "Only the nearest neighbours are listed, so longer bonds may be left out. HSE06 often makes so wide a gap too narrow, by a few tenths of an eV or, in the widest, by over 2 eV, so levels may lie further from one edge or both than is given, and one just inside the true gap may be missed. The edges' error also passes into the formation energies of charged states, and of those with a shallow or localised carrier."]}, "run_times": {"this_property": ["Our DFT code, r²SCAN single point, 7 runs: from 7 s (15 atoms, 4×4×4 k-mesh) to 2.5 min (60 atoms, 1 k-point, spin-polarised, charged cell) on 4 vCPUs, summing to 7.9 min.", "Our DFT code, HSE06 single point (15 atoms, 3×3×3 k-mesh): 24 s on 16 vCPUs (AMD EPYC).", "Our DFT code, r²SCAN single point with band energies, 2 runs (15 atoms, 5×5×5 k-mesh): 7 s (bands at 4 k-points) and 26 s (bands at 14 k-points) on 4 vCPUs.", "Our DFT code, r²SCAN DFPT Γ-point phonons, permittivity and Born charges with their ground state (15 atoms, 4×4×4 k-mesh, further k-points of its own for the field's response): 23 s on 16 vCPUs (AMD EPYC).", "pydefect, finite-size charge corrections, 22 runs: 2 to 4 s each on 4 vCPUs (AMD EPYC), summing to 61 s.", "Its runs, timed or not, include those on the perfect crystal, and any on an element, but not those behind its hull of competing phases."]}}